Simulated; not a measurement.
{"formula": "WRu4Ga3", "space_group": "R-3m", "property": "optical response and colour of a metal", "method": {"name": "r²SCAN", "program": "dft", "known_error": "In our tests on 21 metals, its reflectance near 633 nm missed the measured one by 4 percentage points in the median, but by 19 to 28 in copper, TiN and AuAl₂, and in an earlier test by 38 in VN."}, "notes": ["The spectrum is that of independent particles, without local fields or spin–orbit coupling. The free electrons' damping isn't calculated, but taken as 0.1 eV. The transitions between bands are smeared by 0.1 eV, and their lifetimes, which would smooth peaks and dips, are left out.", "A reflectance is a flat surface's at normal incidence, and the colour is that of its mirror reflection in daylight. They and ε are means over polarisations. The film is free-standing and has that mean ε, and the sunlight is AM1.5G. The sphere is far smaller than the wavelength, and a value for a range is a mean over photon energy.", "The lowest plasmon is taken as the first energy at which ε₁ rises through zero with an ε₂ under 2, or under 5 if that zero is sharp. The strongest peak of energy loss can lie far higher. Over 8 eV ε₁ often grazes zero, so the plasmon can be many eV wide, and another zero could have counted. Its energy hasn't been tested against measurement."], "structure": {"cell": {"a": 4.295, "c": 20.813}, "sites": [["W", "3a", 0, 0, 0], ["Ru", "6c", 0, 0, 0.1241], ["Ru", "6c", 0, 0, 0.3745], ["Ga", "3b", 0, 0, 0.5], ["Ga", "6c", 0, 0, 0.2496]], "relaxed_in": "r²SCAN", "starting_structure": "a calculated one from the Alexandria database"}, "values": {"unscreened_plasma_energy_of_free_electrons_eV": 3.48, "least_unscreened_plasma_energy_over_polarisations_eV": 2.92, "polarisation_of_plasmon_and_onset": "across c", "lowest_plasmon_eV": 22.02, "interband_onset_eV": null, "reflectance_percent": {"450 nm": 54, "550 nm": 53, "633 nm": 51, "650 nm": 50}, "permittivity_at_633_nm": {"ε1": 22, "ε2": 22}, "interband_ε2": {"0.5 eV": 15, "0.75 eV": 7.2, "1 eV": 15, "1.25 eV": 22, "1.5 eV": 21, "2 eV": 23, "3 eV": 29, "5 eV": 8.8}, "colour_CIELAB": {"L*": 78, "a*": -1, "b*": -1, "C*": 2}, "sunlight_absorbed_by_an_opaque_piece_percent": 48, "daylight_through_a_10_nm_film_percent": 16, "width_of_hyperbolic_range_eV": 0.0, "absorption_of_a_small_sphere_in_water_um2_per_um3": {"400 to 700 nm": 6.6, "700 to 1350 nm": 3.0}, "mean_interband_ε2_from_800_to_2500_nm": 15}, "ground_state": {"method": "r²SCAN", "program": "dft", "energy_above_hull_meV_per_atom": 0, "magnetic_order": "none"}, "notes_on_the_results": {"notes": ["The free electrons' plasma energy is 3.48 eV (3.7 across c and 2.9 along c). The plasmon is given for light polarised across c, where the crystal conducts best. That polarisation's ε₁ first rises through zero at 0.69 eV, but with an ε₂ of 10 that is too damped to count as a plasmon. The lowest zero that is sharp, or has little loss, is the plasmon at 22.02 eV.", "Up to 8 eV, the mean ε₂ of the transitions between bands has local peaks of 22 at 1.3 eV and 30 at 2.9 eV. For light polarised across c, the ε₂ of the transitions between bands is already over 1 at 0.3 eV, the lowest energy that is looked at, so no onset is given. A clear window, in which it stays under 1 just above the plasmon, is looked for only where the plasmon lies under 5 eV.", "At 633 nm, depending on the polarisation, it reflects 49% across c and 55% along c, a contrast of 6 points.", "Between 0.5 and 5 eV, a small sphere of it in water absorbs with its most prominent peak at 0.68 eV, where its cross-section for each volume is 5.6 μm² per μm³ and ε is −1.8 + 10i for the polarisation that absorbs most. By 5 eV that cross-section has risen further, to 61. The sphere's plasmon needs ε₁ near −3.5 and a small ε₂.", "From 5.55 eV to 5.69 eV, ε₁ is negative for one polarisation and positive for another, and that is the widest of several such stretches. But to count as hyperbolic it has to be larger in size than ε₂ in both, and no such range is 0.05 eV wide. Within that stretch it comes nearest at 5.60 eV, where ε is −0.31 + 7.9i across c and 0.40 + 9.5i along c."]}, "run_times": {"this_property": ["r²SCAN single point with independent-particle optics (8 atoms, 500 k-points, 60 empty bands): 41 min on 4 vCPUs (AMD EPYC)."]}}